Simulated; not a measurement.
{"formula": "Li3BiO3", "space_group": "P-1", "property": "band gap", "method": {"name": "HSE06, without phonons or spin–orbit coupling, but for the values that name the coupling", "program": "dft", "known_error": "In our tests on 150 semiconductors to which it gave 1 to 4 eV, HSE06 missed the measured gap by 0.3 eV on average, and was up to about 1 eV too narrow in ionic ones."}, "notes": ["The change that spin–orbit coupling makes to the gap is from HSE06 made self-consistent with it.", "Coordinates of k are in the reciprocal axes of the conventional cell."], "values": {"band_gap_eV": 3.41, "gap_type": "indirect", "valence_top_at": "zone-boundary point k = (0.5, 0, 0)", "conduction_bottom_at": "zone-boundary point k = (0, 0, 0.5)", "least_direct_gap_eV": 3.52, "least_direct_gap_at": "zone-boundary point k = (0.5, −0.5, 0)", "band_gap_with_spin_orbit_eV": 3.4, "least_direct_gap_with_spin_orbit_eV": 3.49}, "structure": {"cell": {"a": 8.982, "b": 9.23, "c": 9.681, "alpha": 65.66, "beta": 72.61, "gamma": 88.91}, "sites": [["Li", "2i", 0.0024, 0.3725, 0.1106], ["Li", "2i", 0.0236, 0.7805, 0.445], ["Li", "2i", 0.0237, 0.2232, 0.9468], ["Li", "2i", 0.0786, 0.9234, 0.6256], ["Li", "2i", 0.1511, 0.6081, 0.6553], ["Li", "2i", 0.1783, 0.9693, 0.1585], ["Li", "2i", 0.1571, 0.0623, 0.7887], ["Li", "2i", 0.186, 0.3527, 0.5942], ["Li", "2i", 0.3424, 0.8816, 0.3595], ["Li", "2i", 0.3994, 0.5868, 0.4972], ["Li", "2i", 0.4205, 0.0132, 0.9134], ["Li", "2i", 0.421, 0.1717, 0.566], ["Bi", "2i", 0.2194, 0.6443, 0.2276], ["Bi", "2i", 0.2491, 0.2101, 0.3063], ["Bi", "2i", 0.3393, 0.759, 0.7974], ["Bi", "2i", 0.343, 0.3429, 0.8598], ["O", "2i", 0.0341, 0.2955, 0.3177], ["O", "2i", 0.0273, 0.7744, 0.2357], ["O", "2i", 0.1182, 0.836, 0.8398], ["O", "2i", 0.1298, 0.448, 0.8828], ["O", "2i", 0.1486, 0.9852, 0.3625], ["O", "2i", 0.1972, 0.5826, 0.4618], ["O", "2i", 0.2117, 0.1636, 0.542], ["O", "2i", 0.2195, 0.1207, 0.9466], ["O", "2i", 0.3595, 0.7464, 0.5828], ["O", "2i", 0.3758, 0.852, 0.142], ["O", "2i", 0.3864, 0.3639, 0.632], ["O", "2i", 0.4606, 0.9798, 0.7237]], "relaxed_in": "r²SCAN", "starting_structure": "a measured one from the Crystallography Open Database"}, "ground_state": {"method": "r²SCAN", "program": "dft", "energy_above_hull_meV_per_atom": 0, "band_gap_eV": 2.8, "band_gap_with_spin_orbit_eV": 2.77, "magnetic_order": "none"}, "run_times": {"this_property": ["HSE06 single point with band energies, 2 runs (56 atoms): 37 s (8 k-points, bands at 1 k-point) and 63 s (18 k-points, bands at 8 k-points) on 32 vCPUs (AMD EPYC).", "HSE06+SOC single point with band energies (56 atoms, 8 k-points, bands at 1 k-point): 3.2 min on 32 vCPUs (AMD EPYC).", "Together these used 2.6 vCPU-hours."]}}